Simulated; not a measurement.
{"property": "core-level binding energies and their shifts (XPS)", "surface": "aminated monoclinic HfO₂(001), with 3.8 bridging NH₂ and 3.8 bridging OH per nm²", "species": "Hhfac (hexafluoroacetylacetone (enol)), after a reaction on the surface. It is split into C5HF6O2 (bonded to the surface's Hf) and H (bonded to the surface's O). Within the adsorbate 1 O–H bond opened.", "structure_from": "r²SCAN+rVV10 in our DFT code relaxed it, after a search with a learned potential. That search was for the whole adsorbate and met this product on the way, so other products may lie lower, and the barrier to it wasn't calculated. In that functional it lies at -1.52 eV from the clean slab and the free adsorbate.", "series": ["Core levels of the products of the adsorption of Hhfac on monoclinic HfO₂(001), changing how the surface is ended"], "slab": "The slab was cut from the bulk crystal, with 4 trilayers, of which the lowest is held. NH₃ was split on it, at places that were sought with the learned potential PET-MAD and ranked in r²SCAN+rVV10. Its back has the same ending, which is held too. Here its cell has 26 H, 8 N, 66 O, 32 Hf, 5 C and 6 F in all, on 1.06 nm², which makes 0.95 of the added species per nm². The clean face is metastable, as a rearranged form of a slab of 128 atoms lies about 0.5 eV lower in r²SCAN+rVV10.", "definition": "A binding energy is the energy that takes one electron out of that atom's core shell, with the other electrons relaxed and the nuclei held, as in the main line of an X-ray photoelectron spectrum (XPS). It counts from the clean face's vacuum level, with the substrate's own lines held where they are on the clean face, as spectra are aligned in practice. A measured spectrum counts from the sample's Fermi level, and so lies several eV lower, so it's the distances between the lines here, the substrate's included, that compare with one. A shift is this line less the other, so that a positive one is a higher binding energy. Its initial-state part is the change in the depth of the shell's Kohn–Sham level without a hole, and its final-state part is the rest, which is negative where the hole is better screened. Satellites, multiplets and vibrations are left out.", "method": "Plane-wave PAW DFT in VASP 6.6.1, in r²SCAN, HSE06 and PBEsol, all on that one structure, with a cutoff of 450 eV, real-space projectors, Gaussian smearing of 0.05 eV, the Γ point, and the Coulomb kernel cut off across the vacuum. The PAW files are H, N_GW, O, Hf_sv_GW, C and F. Each energy is the difference of two self-consistent total energies, with and without the hole (ΔSCF). The hole is spherical and has no spin, and the rest of the core is frozen. The runs have no spin. The electron leaves the slab. Our own classical correction turns the thin slab, with a hole in every cell, into a thick solid with one hole. It treats the hole as a charge in a layered dielectric (after Komsa and Pasquarello, Phys. Rev. Lett. 110, 095505, 2013), whose permittivity is the slab's own answer to a field in r²SCAN. With a hole the bands' fillings are held, with few or no empty bands, so VASP's warnings of too few bands and of their order are expected. The energy is minimised until a step gains under 3 meV, or for at most 16 steps (twice, if those still gain over 30), in PBEsol from the ground state's orbitals, and then in each other functional from the last one's. That aims at the state which grows out of the ground state, though where the hole pulls an empty level down, electrons can drift into it. Charges are Bader's, from critic2, and count the hole's own. They're only a rough guide to a shift, since a hole makes its atom's basin swell, and the border between two atoms of one element moves easily. So a species' gain of Bader electrons overstates what the hole draws from the slab, most of all where its atom is bonded to the surface. A bond here is a distance within about 0.4 Å of the sum of two covalent radii.", "scale": "The calculation gives only differences, so each functional is made to match one measured line of each element, which no shift depends on: O 1s at 539.9 eV in H2O gas (as given by Ozaki et al., 2016); F 1s at 694.31 eV in HF gas (as given by Beach, 1985); C 1s at 290.84 eV in CH4 gas (as given by Wang and Chong, 2025); Hf 4f7/2 at 14.2 eV from the Fermi level in hafnium (as given by the X-Ray Data Booklet), with HSE06 made to match r²SCAN on HfCl4 gas instead. ", "known_errors": "Our lab check was on OH, water and small molecules on oxides, half of them on TiO₂. r²SCAN missed 14 measured shifts between two lines of one element in one sample by 0.30 eV on average, or 11% of their mean size (HSE06 by 0.31 eV and PBEsol by 0.29 eV), and by 1.1 at most, and had the right sign in 14 of the 14 of 0.2 eV or more. It missed 4 distances between lines of unlike elements by 0.34 eV on average, or 0.16% (HSE06 by 0.26 eV and PBEsol by 0.53 eV), and by 0.5 at most. That met our own marks. It had no case like this one, with such a species on this sort of substrate, so these values' errors may be larger. A transition metal's own line in a compound is less sure: r²SCAN missed 6 measured shifts of Ti, Cr, Fe and Co between gases by 0.45 eV on average, or 18% (HSE06 by 0.30 eV). The scale of Hf is set in a metallic crystal, and carries over to other materials less well. On such scales r²SCAN's binding energies of gases were off from measurements by -0.1 to +0.1 eV for Sn, -1.2 to -0.3 eV for Ti, -1.1 to -0.3 eV for Cr, +0.3 to +0.4 eV for Fe and +0.2 to +0.9 eV for Co (at most 0.3%), and no other element was tested. A distance between such a line and another element's has that error too, and shifts between like compounds should be surer. On the molecules by which we chose the PAW files, r²SCAN's shifts differed on average from those of all-electron PySCF, whose whole core relaxes, by 0.03 eV for O (2%; 8 molecules; 0.05 eV in the final-state part alone), 0.03 eV for F (3%; 8 molecules; 0.01 eV in the final-state part alone), 0.05 eV for C (1%; 10 molecules; 0.03 eV in the final-state part alone) and 0.04 eV for Hf (2%; 3 molecules; 0.25 eV in the final-state part alone). In tests on a few insulators and semiconductors, a line moved by 0.03 eV on average and 0.16 at most with the holes twice as far apart, at the same coverage (21 holes, in PBEsol); by 0.03 eV on average and 0.10 at most with a thicker slab (9 holes, in PBEsol); by 0.01 eV on average and 0.08 at most with a finer k-mesh (15 holes, in PBEsol); by 0.03 eV on average and 0.13 at most with a cutoff of 600 eV and exact projectors (9 holes, in r²SCAN). Between our thin slabs of one compound, the distance of the substrate's own lines from each other varies by up to about 0.4 eV (0.7 in SrTiO₃). No shift of a surface species from a free molecule was checked against measurements, and such a one also has the error of the face's vacuum level. The lines are for this coverage, and include the field of the species in the other cells. In three PBEsol tests outside metals, a quarter of the coverage moved a line by 0.14 to 0.37 eV, or 14 to 27% of the species' change to the vacuum level. A line also depends on its structure: bonds 0.02 Å shorter moved one molecule's Hf 4f by 0.22 eV.", "substrate": {"about": "Its own lines are of a hole on one atom near the clean slab's middle, which is only 5 Å under its outermost atoms, moved by their initial-state shifts to the mean of that element's atoms there.", "binding_energy_eV": {"Hf 4f7/2": {"r²SCAN": 20.8, "HSE06": 20.77, "PBEsol": 20.41}, "O 1s": {"r²SCAN": 534.71, "HSE06": 534.7, "PBEsol": 534.81}}, "standard_deviation_of_those_atoms'_levels_in_r²SCAN_eV": {"Hf": 0.02, "O": 0.16}, "electronic_permittivity_in_the_slab's_middle_in_r²SCAN": 4.3, "change_of_the_vacuum_level_from_the_clean_face's_in_r²SCAN_eV": 0.78}, "lines": [{"line": "O 1s", "atom": "O1", "which_is": "O in C5HF6O2, bonded to C, and to Hf of the surface", "atoms_like_it_with_itself": 1, "bond_lengths_ang": {"C": [1.26], "surface Hf": [2.28]}, "height_over_the_clean_face's_outermost_heavy_atom_ang": 0.9, "binding_energy_eV": {"r²SCAN": 536.4, "HSE06": 536.32, "PBEsol": 536.4}, "shifts": [{"from": "the substrate's own line", "eV": {"r²SCAN": 1.69, "HSE06": 1.62, "PBEsol": 1.59}, "initial-state_part_in_r²SCAN_eV": 0.98, "final-state_part_in_r²SCAN_eV": 0.71}, {"from": "free Hhfac's O bonded to C", "eV": {"r²SCAN": -2.51, "HSE06": -2.59, "PBEsol": -2.54}, "initial-state_part_in_r²SCAN_eV": -1.19, "final-state_part_in_r²SCAN_eV": -1.32}], "in_r²SCAN": {"bader_charge_without_and_with_the_hole_e": [-1.23, -0.73], "species'_gain_of_bader_electrons_with_the_hole": 0.12, "correction_for_the_hole's_images_already_included_eV": 3.59}}, {"line": "F 1s", "atom": "F2", "which_is": "F in C5HF6O2, bonded to C", "atoms_like_it_with_itself": 6, "bond_lengths_ang": {"C": [1.34]}, "height_over_the_clean_face's_outermost_heavy_atom_ang": 5.4, "binding_energy_eV": {"r²SCAN": 692.72, "HSE06": 692.82, "PBEsol": 692.65}, "shifts": [{"from": "free Hhfac's F bonded to C (the mean of 6 such atoms, at 694.49 eV in r²SCAN, which lie from 694.41 to 694.63)", "eV": {"r²SCAN": -1.76, "HSE06": -1.71, "PBEsol": -1.79}, "initial-state_part_in_r²SCAN_eV": -0.99, "final-state_part_in_r²SCAN_eV": -0.77}], "in_r²SCAN": {"bader_charge_without_and_with_the_hole_e": [-0.67, 0.07], "species'_gain_of_bader_electrons_with_the_hole": 0.1, "range_of_the_like_atoms'_initial-state_shifts_from_this_one_eV": [-0.09, 0.18], "correction_for_the_hole's_images_already_included_eV": 4.09}}, {"line": "C 1s", "atom": "C3", "which_is": "C in C5HF6O2, bonded to O and 2 C", "atoms_like_it_with_itself": 2, "bond_lengths_ang": {"O": [1.24], "C": [1.41, 1.54]}, "height_over_the_clean_face's_outermost_heavy_atom_ang": 3.0, "rerun": "So r²SCAN and HSE06 were run again from r²SCAN's own ground state, which stops sooner, with less of that transfer, and those are the values here. Where a transfer is real, the first value may be the better one. PBEsol's correction for the images takes the new dipole too. At first r²SCAN gave 291.57 eV.", "doubt": "Its energy was slow to settle, probably as electrons drifted into a level that the hole pulls down. So every functional's value may include some or all of that transfer, and a measured line may be split, or lie higher. ", "binding_energy_eV": {"r²SCAN": 291.94, "HSE06": 292.24, "PBEsol": 291.77}, "shifts": [{"from": "free Hhfac's C bonded to O and 2 C (the mean of 2 such atoms, at 294.40 eV in r²SCAN, which lie from 294.33 to 294.47)", "eV": {"r²SCAN": -2.45, "HSE06": -2.36, "PBEsol": -2.54}, "initial-state_part_in_r²SCAN_eV": -1.18, "final-state_part_in_r²SCAN_eV": -1.27}], "in_r²SCAN": {"bader_charge_without_and_with_the_hole_e": [0.91, -0.2], "species'_gain_of_bader_electrons_with_the_hole": 0.2, "range_of_the_like_atoms'_initial-state_shifts_from_this_one_eV": [0.0, 0.11], "correction_for_the_hole's_images_already_included_eV": 3.72}}, {"line": "O 1s", "atom": "O4", "which_is": "O in C5HF6O2, bonded to C", "atoms_like_it_with_itself": 1, "bond_lengths_ang": {"C": [1.24]}, "hydrogen_bonds": ["accepted from O, 1.54 Å from the H"], "height_over_the_clean_face's_outermost_heavy_atom_ang": 2.0, "binding_energy_eV": {"r²SCAN": 536.32, "HSE06": 536.3, "PBEsol": 536.32}, "shifts": [{"from": "the substrate's own line", "eV": {"r²SCAN": 1.61, "HSE06": 1.61, "PBEsol": 1.51}, "initial-state_part_in_r²SCAN_eV": 0.9, "final-state_part_in_r²SCAN_eV": 0.71}, {"from": "free Hhfac's O bonded to C", "eV": {"r²SCAN": -2.59, "HSE06": -2.61, "PBEsol": -2.63}, "initial-state_part_in_r²SCAN_eV": -1.27, "final-state_part_in_r²SCAN_eV": -1.32}], "in_r²SCAN": {"bader_charge_without_and_with_the_hole_e": [-1.18, -0.71], "species'_gain_of_bader_electrons_with_the_hole": 0.15, "correction_for_the_hole's_images_already_included_eV": 3.67}}, {"line": "C 1s", "atom": "C5", "which_is": "C in C5HF6O2, bonded to 3 F and C", "atoms_like_it_with_itself": 2, "bond_lengths_ang": {"F": [1.34, 1.34, 1.34], "C": [1.54]}, "height_over_the_clean_face's_outermost_heavy_atom_ang": 4.3, "doubt": "Its energy was slow to settle, probably as electrons drifted into a level that the hole pulls down. So every functional's value may include some or all of that transfer, and a measured line may be split, or lie higher. ", "binding_energy_eV": {"r²SCAN": 296.79, "HSE06": 297.11, "PBEsol": 296.55}, "shifts": [{"from": "free Hhfac's C bonded to 3 F and C (the mean of 2 such atoms, at 298.93 eV in r²SCAN, which lie from 298.76 to 299.11)", "eV": {"r²SCAN": -2.15, "HSE06": -2.09, "PBEsol": -2.17}, "initial-state_part_in_r²SCAN_eV": -1.17, "final-state_part_in_r²SCAN_eV": -0.98}], "in_r²SCAN": {"bader_charge_without_and_with_the_hole_e": [1.84, 0.91], "species'_gain_of_bader_electrons_with_the_hole": 0.11, "range_of_the_like_atoms'_initial-state_shifts_from_this_one_eV": [0.0, 0.19], "correction_for_the_hole's_images_already_included_eV": 3.96}}, {"line": "C 1s", "atom": "C6", "which_is": "C in C5HF6O2, bonded to H and 2 C", "atoms_like_it_with_itself": 1, "bond_lengths_ang": {"H": [1.08], "C": [1.39, 1.41]}, "height_over_the_clean_face's_outermost_heavy_atom_ang": 3.2, "binding_energy_eV": {"r²SCAN": 289.25, "HSE06": 289.29, "PBEsol": 289.24}, "shifts": [{"from": "free Hhfac's C bonded to H and 2 C", "eV": {"r²SCAN": -2.54, "HSE06": -2.55, "PBEsol": -2.57}, "initial-state_part_in_r²SCAN_eV": -1.33, "final-state_part_in_r²SCAN_eV": -1.21}], "in_r²SCAN": {"bader_charge_without_and_with_the_hole_e": [0.0, -1.24], "species'_gain_of_bader_electrons_with_the_hole": 0.12, "correction_for_the_hole's_images_already_included_eV": 3.75}}, {"line": "Hf 4f7/2", "atom": "Hf7", "which_is": "surface Hf bonded to 5 O and N, and to O of the species", "atoms_like_it_with_itself": 1, "bond_lengths_ang": {"O": [2.07, 2.09, 2.09, 2.12, 2.26], "N": [2.21], "species O": [2.28]}, "height_over_the_clean_face's_outermost_heavy_atom_ang": -1.2, "binding_energy_eV": {"r²SCAN": 21.06, "HSE06": 21.07, "PBEsol": 20.64}, "shifts": [{"from": "the substrate's own line", "eV": {"r²SCAN": 0.26, "HSE06": 0.3, "PBEsol": 0.23}, "initial-state_part_in_r²SCAN_eV": 0.15, "final-state_part_in_r²SCAN_eV": 0.11}], "in_r²SCAN": {"bader_charge_without_and_with_the_hole_e": [2.65, 2.79], "correction_for_the_hole's_images_already_included_eV": 3.21}}, {"line": "O 1s", "atom": "O8", "which_is": "surface O bonded to H and 2 Hf", "atoms_like_it_with_itself": 1, "bond_lengths_ang": {"H": [1.01], "Hf": [2.11, 2.12]}, "hydrogen_bonds": ["accepted from O, 1.62 Å from the H", "donated to O, 1.54 Å from the H"], "height_over_the_clean_face's_outermost_heavy_atom_ang": -0.4, "binding_energy_eV": {"r²SCAN": 535.9, "HSE06": 535.91, "PBEsol": 535.93}, "shifts": [{"from": "the substrate's own line", "eV": {"r²SCAN": 1.19, "HSE06": 1.21, "PBEsol": 1.11}, "initial-state_part_in_r²SCAN_eV": 0.47, "final-state_part_in_r²SCAN_eV": 0.72}], "in_r²SCAN": {"bader_charge_without_and_with_the_hole_e": [-1.36, -0.85], "correction_for_the_hole's_images_already_included_eV": 3.29}}], "agreement_of_the_functionals": {"shifts_whose_sign_they_agree_on": 10, "shifts_whose_sign_they_disagree_on": 0, "their_mean_span": "0.09 eV, or 5% of the shifts' mean size"}, "clean_face's_top_atoms'_binding_energies_in_r²SCAN_eV": ["Hf bonded to 5 O and N, 1.3 Å deep: 20.60", "O bonded to H and 2 Hf, 0.9 Å deep: 535.74", "Hf bonded to 6 O and N, 1.6 Å deep: 20.81", "O bonded to 2 Hf, 0.4 Å deep: 534.07", "O bonded to 3 Hf, 1.8 Å deep: 534.58", "O bonded to 4 Hf, 2.9 Å deep: 535.05"], "structure": {"about": "In Å, with z along the outward normal. The atoms with lines are numbered, and the rest of the species and the slab's nearest atoms follow.", "cell_ang": [[10.179, 0.0, 0.0], [0.0, 10.368, 0.0], [0.0, 0.0, 27.0]], "atoms": ["O1 0.00 0.00 0.00", "F2 -2.04 1.07 4.51", "C3 -2.00 0.84 2.11", "O4 -2.64 1.06 1.07", "C5 -2.70 1.37 3.38", "C6 -0.77 0.17 2.26", "Hf7 -0.57 -0.69 -2.10", "O8 -2.28 0.29 -1.31", "C 0.07 -0.24 1.24", "F -3.93 0.87 3.48", "F -2.79 2.70 3.31", "C 1.27 -1.10 1.67", "F 2.43 -0.52 1.32", "F 1.32 -1.35 2.98", "F 1.22 -2.30 1.04", "H -0.46 -0.05 3.27", "H -2.28 0.53 -0.34", "H -3.30 -0.96 -1.52", "O 0.56 0.93 -2.71", "O -1.15 -2.12 -3.51", "O 1.27 -1.67 -1.90", "Hf -2.76 1.91 -2.58", "N -1.47 -2.30 -0.88", "H 3.20 -2.03 -0.13", "O -1.68 0.37 -3.77", "H -0.69 2.18 -0.70", "H -1.91 3.10 -0.15", "H 1.85 -0.97 -1.49", "O -3.90 -1.68 -1.84", "H -0.79 -2.99 -0.56", "H -2.00 -2.04 -0.06", "N -1.40 2.84 -1.00", "O -4.53 0.92 -2.76", "O 3.02 0.31 -1.36", "N 3.70 -2.30 -0.97", "Hf -2.69 -3.35 -2.49", "Hf -0.10 1.48 -4.73", "Hf -2.31 -1.13 -5.16"]}, "run_times": ["the ground state of a slab in VASP, in PBEsol and then r²SCAN and then HSE06, with its answer to a field (143 atoms): 2,393 s on 16 vCPUs (Intel Xeon).", "a core hole of a slab in VASP, in PBEsol and then r²SCAN and then HSE06, 8 runs (143 atoms): 1,749 to 2,782 s each on 16 vCPUs (AMD EPYC, Intel Xeon).", "a core hole of a slab in VASP, in r²SCAN and then HSE06 (143 atoms): 2,548 s on 16 vCPUs (AMD EPYC)."]}